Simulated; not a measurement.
{"formula": "LaSeCl", "space_group": "Pnma", "property": "lattice thermal conductivity", "of": {"temperature_K": 300}, "method": {"name": "the phonons' Boltzmann equation with three-phonon, four-phonon and isotope scattering, and wave-like tunnelling between branches, on forces from r²SCAN+rVV10", "program": "The DFT code, phono3py 4.13 and FourPhonon 1.3, with our own scripts for the force constants", "known_error": "In our test of r²SCAN near 300 K on 44 crystals that are bonded in three dimensions, it lay typically 13% above single crystals' measured values and 50% above polycrystals', and one in ten was off by a factor of 2."}, "notes": ["The crystal is taken as perfectly ordered, and any mixing of its elements on one kind of site, as in a solid solution, would usually lower the conductivity, and greatly if their masses differ widely.", "The conductivity is a mean over directions, for the perfect lattice as it is at 0 K, whether or not that survives to this temperature.", "The force constants were fitted to the forces in 118 randomly displaced supercells, with Born charges found by perturbation theory with r²SCAN.", "The strongest bonds set the cubic forces' share, which says little of a loosely held atom.", "The carriers' medians are weighted by the heat that each mode carries, and that of the free path needn't be the product of the other two. These medians follow whichever modes still carry the heat, so more scattering can raise them.", "Branches are counted from the lowest at each wavevector.", "The phonons' mesh has 637 wavevectors, and a listed mode's share of the heat is that of all its equivalent wavevectors together. The modes nearest Γ also stand for the longer waves that the mesh misses, so their shares, and those of the lowest frequencies, depend on the mesh.", "Tunnelling between branches is in the conductivity, and is left out of the shares of the heat and of the medians.", "Wavevectors q are in the reciprocal axes of the conventional cell.", "The remaining notes are on the crystal's structure and ground state.", "The gap in r²SCAN+rVV10 is typically 20 to 30% too narrow, by our tests."], "structure": {"cell": {"a": 7.606, "b": 4.347, "c": 9.101}, "sites": [["La", "4c", 0.2416, 0.25, 0.1312], ["Se", "4c", 0.0411, 0.25, 0.8282], ["Cl", "4c", 0.1345, 0.25, 0.44]], "relaxed_in": "r²SCAN+rVV10", "starting_structure": "a calculated one from the Materials Project"}, "values": {"conductivity_W_per_m_K": 2.5, "conductivity_by_axis_W_per_m_K": {"a": 2.6, "b": 2.5, "c": 2.3}, "isotopically_pure_conductivity_W_per_m_K": 2.5, "conductivity_in_100_nm_grains_W_per_m_K": 2.0, "conductivity_by_axis_within_one_100_nm_grain_W_per_m_K": {"a": 2.0, "b": 2.1, "c": 1.8}, "frequency_below_which_heat_is_carried_in_100_nm_grains_cm-1": {"50%": 63, "90%": 129}, "percent_of_heat_by_the_lowest_three_branches_in_100_nm_grains": 50, "lattice_thermal_diffusivity_mm2_per_s": 1.6, "isochoric_heat_capacity_MJ_per_m3_K": 1.58, "heat_carriers": {"median_free_path_nm": 15, "median_speed_km_per_s": 2.2, "median_lifetime_ps": 6.5, "percent_of_heat_capacity_that_carries_half_the_heat": 1.9}, "frequency_below_which_heat_is_carried_cm-1": {"50%": 54, "90%": 120}, "percent_of_heat_by_frequency_cm-1": {"0 to 20": 8, "20 to 40": 27, "40 to 60": 21, "60 to 80": 15, "80 to 100": 15, "100 to 120": 5, "120 to 140": 5, "140 to 160": 2, "over 160": 3}, "percent_of_heat_by_branch": {"1": 21, "2": 17, "3": 21, "4": 5, "5": 5, "6": 3, "7 to 36": 28}, "modes_that_carry_the_most_heat": [{"branch": 3, "at": "q = (0, 0, 1/7)", "equivalent_wavevectors": 2, "frequency_cm-1": 24, "speed_km_per_s": 4.5, "lifetime_ps": 43, "percent_of_heat": 2.6}, {"branch": 3, "at": "q = (1/7, 0, 0)", "equivalent_wavevectors": 2, "frequency_cm-1": 28, "speed_km_per_s": 4.4, "lifetime_ps": 36, "percent_of_heat": 2.5}, {"branch": 3, "at": "q = (0, 1/13, 0)", "equivalent_wavevectors": 2, "frequency_cm-1": 26, "speed_km_per_s": 4.3, "lifetime_ps": 35, "percent_of_heat": 2.3}, {"branch": 3, "at": "q = (1/7, 1/13, 1/7)", "equivalent_wavevectors": 8, "frequency_cm-1": 46, "speed_km_per_s": 4.3, "lifetime_ps": 9.9, "percent_of_heat": 1.9}, {"branch": 3, "at": "q = (1/7, 0, 1/7)", "equivalent_wavevectors": 4, "frequency_cm-1": 36, "speed_km_per_s": 4.3, "lifetime_ps": 17, "percent_of_heat": 1.9}, {"branch": 1, "at": "q = (1/7, 1/13, 1/7)", "equivalent_wavevectors": 8, "frequency_cm-1": 23, "speed_km_per_s": 2.3, "lifetime_ps": 31, "percent_of_heat": 1.6}, {"branch": 1, "at": "q = (1/7, 1/13, 0)", "equivalent_wavevectors": 4, "frequency_cm-1": 19, "speed_km_per_s": 2.2, "lifetime_ps": 50, "percent_of_heat": 1.5}, {"branch": 3, "at": "q = (0, 1/13, 1/7)", "equivalent_wavevectors": 4, "frequency_cm-1": 35, "speed_km_per_s": 4.3, "lifetime_ps": 13, "percent_of_heat": 1.4}], "heat_capacity_weighted_anharmonic_linewidth_percent_of_frequency": 1.5, "cubic_forces_at_classical_thermal_displacements_percent_of_harmonic": 16, "four_phonon_percent_of_heat_carrying_phonons_scattering": 7, "tunnelling_percent_of_conductivity": 6}, "ground_state": {"method": "r²SCAN+rVV10", "program": "dft", "energy_above_hull_meV_per_atom": 0, "magnetic_order": "none"}, "notes_on_the_results": {"notes": ["The conductivity would be 7% higher without four-phonon scattering, and unchanged in the relaxation-time approximation.", "Our own correction for the longest sound waves, which phono3py's mesh samples poorly, gives 10% of the conductivity.", "The grains' walls are taken to scatter every phonon. The conductivity in grains includes 0.14 W/(m K) of tunnelling, which was calculated again with the walls' scattering added to the modes' widths. The values by axis within one grain include tunnelling.", "Tunnelling isn't calculated again for the mean values without four-phonon scattering and with one isotope of each element, but is held at 0.14 W/(m K).", "By the fitted force constants, the lowest optical mode at Γ is 64 cm⁻¹, moving the atoms mostly along b, with 79% of its kinetic energy on La and 12% on Se; and the lowest mode of the waves that double the cell, at q = (0, 0, 1/2), is 41 cm⁻¹, moving the atoms mostly along b, with 62% of its kinetic energy on La, 26% on Se and 12% on Cl. A mode can be low because its atoms are heavy, so these shares needn't show which atom is held most loosely.", "A separate calculation of its harmonic spectrum, by frozen waves, found no imaginary mode at its own wavevectors."]}, "run_times": {"this_property": ["Drawing of randomly displaced supercells: 1 s on 4 vCPUs (AMD EPYC).", "r²SCAN+rVV10 single point, 122 runs: from 7 s (36 atoms, 8 k-points) to 51 s (60 atoms, 18 k-points) on 16 vCPUs, summing to 34 min.", "r²SCAN DFPT permittivity and Born charges with their ground state (12 atoms, 54 k-points, further k-points of its own for the field's response): 36 s on 16 vCPUs (AMD EPYC).", "phono3py and FourPhonon, phonon Boltzmann transport with three-phonon scattering and randomly sampled four-phonon processes, after a fit of force constants to given forces (12 atoms, 637 three-phonon q-points): 8.0 min on 16 vCPUs (AMD EPYC).", "Together these used 11 vCPU-hours."]}}